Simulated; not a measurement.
{"formula": "GdS2Br2", "space_group": "P-1", "property": "refractive index and optical absorption", "method": {"name": "r²SCAN+rVV10 by independent particles, moved to HSE06's gap, without excitons, local fields, phonons or spin–orbit coupling", "program": "dft", "known_error": "We have no test on magnets, and in our tests on 54 other crystals with direct gaps over 1.2 eV, it missed the refractive index measured below the gap by 3% on average."}, "notes": ["In a magnet one shift for all transitions is crude, and those within an ion's own shell, which colour many such crystals, are missing. Local fields would lower the index and the absorption most for light polarised perpendicular to its layers. In our tests on four layered semiconductors, that index less the one within the layers was 0.2 to 0.6 too high, so a large birefringence may be half the real one, and a small one many times too small or of the wrong sign. r²SCAN+rVV10 misplaces the f levels of Gd, so the transitions from or to them are unreliable.", "The onsets share the error of HSE06's gap. In our tests on 150 semiconductors to which it gave 1 to 4 eV, HSE06 missed the measured gap by 0.3 eV on average, and was up to about 1 eV too narrow in ionic ones.", "Coordinates of k are in the reciprocal axes of the conventional cell.", "The remaining notes are on the crystal's structure and ground state.", "The gap in r²SCAN+rVV10 is typically 20 to 30% too narrow, by our tests.", "r²SCAN+rVV10 can choose the wrong magnetic order, or give one to a crystal that really has none."], "caution": "The crystal's structure or ground state is in some doubt; see the notes after the results.", "values": {"refractive_index_at_long_wavelengths": 2.09, "electronic_permittivity": 4.37, "refractive_index_at_589_nm": 2.24, "refractive_index_at_589_nm_by_polarisation": {"at 30° from b": 2.05, "at 26° from a": 2.21, "at 37° from c": 2.45}, "birefringence_at_long_wavelengths": 0.252, "birefringence_at_589_nm": 0.391, "abbe_number": null, "onset_of_direct_absorption_at_1_per_μm_eV": 2.47, "onset_above_band_gap_eV": 0.05, "onset_of_direct_absorption_at_10_per_μm_eV": 3.23, "direct_absorption_at_589_nm_per_μm": 0, "efficiency_of_an_ideal_solar_cell_0.5_μm_thick_by_direct_absorption_percent": 8.2}, "structure": {"cell": {"a": 7.362, "b": 7.691, "c": 7.515, "alpha": 117.46, "beta": 89.3, "gamma": 118.65}, "sites": [["Gd", "2i", 0.1667, 0.3349, 0.4983], ["S", "2i", 0.0475, 0.1559, 0.7682], ["S", "2i", 0.2114, 0.9651, 0.4385], ["Br", "2i", 0.1453, 0.7187, 0.7822], ["Br", "2i", 0.413, 0.3893, 0.2164]], "relaxed_in": "r²SCAN+rVV10", "starting_structure": "a calculated one from the Alexandria database"}, "ground_state": {"method": "r²SCAN+rVV10", "program": "dft", "energy_above_hull_meV_per_atom": 66, "magnetic_order": "antiferromagnetic", "kind_of_order_is_decided_in_this_method": false}, "notes_on_the_results": {"notes": ["Every transition is moved up by 0.70 eV, which makes the least direct gap 2.47 eV, as in HSE06. The band gap in HSE06 is 2.42 eV, and without phonons nothing is absorbed between the two.", "The transition across r²SCAN+rVV10's least direct gap, at a point near k = (0.06, 0.28, −0.43), is weak: its Kane energy 2|p|²/m is 0.06 eV, as a mean over polarisations. No transition at that point up to 3.0 eV higher has a mean Kane energy of 1 eV.", "Some polarisation reaches 1 per μm at 2.47 eV, and each has done so by 3.20 eV. But they don't all reach it at once until 3.70 eV.", "Up to 9 eV, the mean ε₂, smoothed by 0.1 eV, has peaks of 4.4 at 3.4 eV, 2.2 at 5.1 eV, 4.8 at 6.7 eV and 4.9 at 7.4 eV.", "The mean index doesn't rise from 656 nm to 486, where it is 2.20 and 2.18, so it has no Abbe number.", "Sunlight (AM1.5G) offers 7.2 mA/cm² above the band gap of 2.42 eV, of which a film 500 nm thick on a mirror, with no reflection at its front, absorbs 4.2 by direct transitions. With only the radiative loss of a perfect absorber with that gap, a film's efficiency would be 8.2%.", "The remaining notes are on the crystal's structure and ground state.", "The magnetic order is undecided, since the lowest states are too close to rank with confidence.", "The gap depends on the order: in r²SCAN+rVV10 and on the same k-points, another state, with a net moment of 7.0 μB per formula unit, has a gap that is 0.08 eV narrower."]}, "run_times": {"this_property": ["HSE06 single point with band energies (10 atoms, 3×3×3 k-mesh, bands at 11 k-points, spin-polarised): 58 s on 16 vCPUs (AMD EPYC).", "r²SCAN+rVV10 single point with independent-particle optics (10 atoms, 5×5×5 k-mesh, 124 bands, k·p interpolation between the k-points, spin-polarised): 85 s on 16 vCPUs (Intel Xeon).", "r²SCAN+rVV10 single point with independent-particle optics (10 atoms, 5×5×5 k-mesh, 1 k-point for the optics, 44 empty bands, spin-polarised): 3.8 min on 16 vCPUs (Intel Xeon).", "Together these used 98 vCPU-minutes."]}}